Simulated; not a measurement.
{"formula": "Ba2B2O5", "space_group": "Immm", "property": "relaxed structure and formation energy", "method": {"name": "r²SCAN", "program": "dft", "known_error": "On oxides and halides in our tests, it missed measured formation enthalpies by 0.07 eV per atom and volumes by 1% on average. Its competing phases and elements may have used any of our builds. Put on one zero, their energies agreed within 0.13 meV per atom in nine of ten, but about one magnetic run in fifty ended in another state."}, "notes": ["A learned potential took the relaxation's first steps, and DFT finished it. No distortion of lower symmetry was looked for, except any that an order of spins or orbitals brings, so the crystal may be unstable against one.", "The hull is built from a list of measured and predicted phases of these elements, in the same method. Most of those were relaxed by a learned potential and then loosely by DFT, which in a few left the potential's cell as it was.", "A label such as O1 counts that element's sites, in the structure's order.", "The formation energy is relative to bcc Ba, α-rhombohedral B and O₂ molecules.", "The gap in r²SCAN is typically 20 to 30% too narrow, by our tests."], "values": {"formation_energy_eV_per_atom": -2.891, "energy_above_hull_meV_per_atom": 87, "cohesive_energy_eV_per_atom": 6.3, "band_gap_eV": 3.47, "gap_is_direct": true, "least_direct_gap_eV": 3.47, "density_g_per_cm3": 3.87, "volume_Å3_per_atom": 17.92, "magnetic_order": "none", "dimensions_of_bonding": 3, "is_polar": false, "nearest_neighbours_Å": {"B–O": 1.37, "Ba–O": 2.68}, "neighbours": {"Ba": "6 O (4 at 2.68 and 2 at 2.70 Å)", "B": "3 O (2 at 1.37 and 1 at 1.39 Å)", "O1": "2 B at 1.39 Å (180° apart)", "O2": "1 B at 1.37 Å and 3 Ba (2 at 2.68 and 1 at 2.70 Å)"}, "lowest_mixture_of_other_formulas": [{"formula": "Ba3(BO3)2", "space_group": "C2/c", "share_of_atoms": 0.611, "formation_energy_eV_per_atom": -3.026, "structure_is_from": "our own calculations"}, {"formula": "BaB2O4", "space_group": "P2_1/c", "share_of_atoms": 0.389, "formation_energy_eV_per_atom": -2.903, "structure_is_from": "our own calculations"}], "energy_above_that_mixture_meV_per_atom": 87}, "structure": {"cell": {"a": 4.106, "b": 5.787, "c": 13.573}, "sites": [["Ba", "4i", 0, 0, 0.331], ["B", "4i", 0, 0, 0.1021], ["O", "2a", 0, 0, 0], ["O", "8l", 0, 0.2058, 0.1522]], "relaxed_in": "r²SCAN", "before_relaxation": {"source": "a calculated one from the Alexandria database", "space_group": "Immm", "cell": {"a": 4.155, "b": 5.838, "c": 13.752}, "sites": [["Ba", "4i", 0, 0, 0.3299], ["B", "4i", 0, 0, 0.1013], ["O", "2a", 0, 0, 0], ["O", "8l", 0, 0.2056, 0.1514]]}}, "notes_on_the_results": {"notes": ["Through its 6 O, Ba shares edges with 6 Ba and 1 B, and corners with 4 B. Through its 3 O, B shares an edge with 1 Ba, and corners with 4 Ba and 1 B (B–O–B 180°).", "Another structure of this formula, one from the Materials Project in space group P2_1/c, lies 83 meV per atom below the crystal. That structure has a formation energy of −2.974 eV per atom and 15.9 Å³ per atom, and is listed with 36 atoms in its primitive cell. On its own mesh of k-points, that structure's gap is 4.6 eV in r²SCAN.", "The BaB₂O₄ in the mixture lies 8 meV per atom below a measured form, which is in space group R3c (COD 2015570).", "No moments survive from a start with parallel spins.", "The band gap is direct, at Γ."]}, "run_times": {"relaxation_and_ground_state": ["The learned potential PET-MAD, first guess at the structure, which DFT may not use (9 atoms): 11 s on 4 vCPUs (AMD EPYC).", "r²SCAN single point, 2 runs (9 atoms): 13 s (240 k-points) and 14 s (60 k-points, spin-polarised) on 4 vCPUs (Intel Xeon).", "r²SCAN relaxation (9 atoms, 60 k-points, 4 steps): 12 s on 4 vCPUs (Intel Xeon).", "r²SCAN single point with band energies, 2 runs (9 atoms, 60 k-points): 8 s (bands at 11 k-points) and 13 s (bands at 78 k-points) on 4 vCPUs (Intel Xeon).", "Together these used 4.7 vCPU-minutes."]}}